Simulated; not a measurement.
{"formula": "Ni3TeO6", "space_group": "R3", "property": "relaxed structure and ground state", "method": {"name": "BLYP", "program": "dft", "in_general": "The crystal is relaxed with density functional theory in a plane-wave PAW code, using BLYP, a GGA functional, with spin. DFT starts from a learned potential's guess (PET-MAD or PET-OMat) where that lies near the starting structure, and from the starting structure too where the guess goes far. A few collinear magnetic orders are tried wherever a moment survives, and the relaxation keeps the starting symmetry unless such an order lowers it. All this is at 0 K, for perfectly ordered crystals, without zero-point energy, spin–orbit coupling, a Hubbard U or long-range dispersion forces."}, "structure": {"cell": {"a": 5.21, "c": 14.149}, "sites": [["Ni", "3a", 0, 0, 0], ["Ni", "3a", 0, 0, 0.2033], ["Ni", "3a", 0, 0, 0.4948], ["Te", "3a", 0, 0, 0.6948], ["O", "9b", 0.0285, 0.6771, 0.762], ["O", "9b", 0.033, 0.3684, 0.2663]], "relaxed_in": "BLYP", "starting_structure": "a measured one from the Crystallography Open Database", "before_relaxation": {"space_group": "R3", "cell": {"a": 5.109, "c": 13.767}, "sites": [["Ni", "3a", 0, 0, 0], ["Ni", "3a", 0, 0, 0.2017], ["Ni", "3a", 0, 0, 0.4939], ["Te", "3a", 0, 0, 0.6958], ["O", "9b", 0.032, 0.6917, 0.7659], ["O", "9b", 0.04, 0.3702, 0.2718]]}}, "values": {"volume_Å3_per_atom": 11.08, "density_g_per_cm3": 5.99, "formation_energy_eV_per_atom": -0.818, "band_gap_eV": 0.26, "least_direct_gap_eV": 0.39, "magnetic_order": "ferrimagnetic", "net_spin_moment_μB_per_formula_unit": 2.0, "largest_atomic_spin_moment_μB": 1.49}, "measured": ["Measured at 292 K: a = 5.109 Å and c = 13.767 Å (Becker and Berger, Acta Crystallographica E, 2006; COD 2211031). The relaxed volume is 6.9% larger. In the measured cell, the relaxed fractional coordinates put every atom within 0.07 Å of its measured place."], "notes_on_the_results": {"notes": ["Relaxed Ni₃TeO₆: space group R3, 10 atoms in the primitive cell, 11.08 Å³ per atom, 5.99 g/cm³", "Neighbours: Ni1 has 6 O (3 at 2.06 and 3 at 2.10 Å) [NiO₆ octahedron, angles 83 to 100°]. Ni2 has 6 O (3 at 2.04 and 3 at 2.22 Å) [NiO₆ octahedron, angles 78 to 102°]. Ni3 has 6 O (3 at 2.06 and 3 at 2.15 Å) [NiO₆ octahedron, angles 78 to 101°]. Te has 6 O (3 at 2.00 and 3 at 2.06 Å) [TeO₆ octahedron, angles 82 to 99°]. O1 has 1 Te at 2.00 Å and 3 Ni (1 at 2.06, 1 at 2.10 and 1 at 2.22 Å). O2 has 3 Ni (1 at 2.04, 1 at 2.06 and 1 at 2.15 Å) and 1 Te at 2.06 Å. The shortest Ni–Ni distance is 2.88 Å.", "Formation energy: −0.818 eV per atom, from ferromagnetic fcc Ni (space group Fm-3m), trigonal Te (space group P3_121) and O₂ molecules.", "Magnetism: ferrimagnetic, with a net moment of 2.00 μB per formula unit (μ₀M = 0.210 T). Spins are opposed in all of the Ni1–Ni2 pairs at 2.88 Å and in none of the Ni2–Ni3 pairs at 3.07 Å. The moments within atomic spheres, whose radii are about 0.4 of each atom's shortest bond and so grow with it, are Ni1 −1.38, Ni2 1.49, Ni3 1.45, O1 0.03, O2 0.09 μB.", "This is the lowest state found from 17 collinear starts. On the structure relaxed from parallel spins, rougher runs with fewer k-points give the states these energies in meV per Ni, by the share of pairs that are opposed: this order (all of Ni1–Ni2 at 2.90 Å, none of Ni2–Ni3 at 3.08 Å, all of Ni1–Ni2 at 3.51 Å and all of Ni1–Ni3 at 3.87 Å), −49; none of Ni1–Ni2 at 2.90 Å, none of Ni2–Ni3 at 3.08 Å, all of Ni1–Ni2 at 3.51 Å and all of Ni1–Ni3 at 3.87 Å, −42; none of Ni1–Ni2 at 2.90 Å, all of Ni2–Ni3 at 3.08 Å, none of Ni1–Ni2 at 3.51 Å and all of Ni1–Ni3 at 3.87 Å, −34; parallel, 0. With each relaxed and with the full k-points, this state lies 58 meV per Ni below parallel spins. The list leaves out further states, from −33 up.", "Band gap (BLYP): 0.26 eV, from the top of the valence bands at a point near k = (0, 0, 1.09) in the minority spin to the bottom of the conduction bands at Γ in the other. The least direct gap within one spin is 0.39 eV, at Γ. Here k is in the reciprocal axes of the conventional cell."]}, "run_times": {"this_calculation": ["BLYP single point, 14 runs: from 6 s (10 atoms, 100 k-points, light settings) to 33 s (10 atoms, 8×8×8 k-mesh, spin-polarised) on 4 vCPUs (Intel Xeon), summing to 4.1 min.", "BLYP single point, 8 runs (20 atoms, 64 k-points, spin-polarised, light settings): 5 to 14 s each on 16 vCPUs (AMD EPYC), summing to 65 s.", "BLYP relaxation, 2 runs (10 atoms, spin-polarised, 6 steps): 6 s (6×6×6 k-mesh) and 7 s (196 k-points) on 16 vCPUs (AMD EPYC).", "BLYP single point with band energies (10 atoms, 7×7×7 k-mesh, bands at 173 k-points, spin-polarised): 13 s on 16 vCPUs (AMD EPYC).", "BLYP single point with band energies (10 atoms, 7×7×7 k-mesh, bands at 10 k-points, spin-polarised): 22 s on 4 vCPUs (Intel Xeon).", "Together these used 42 vCPU-minutes."]}}